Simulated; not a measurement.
{"formula": "CsSrGaF6", "space_group": "P312", "property": "refractive index and optical absorption", "method": {"name": "r²SCAN by independent particles, moved to HSE06's gap, without excitons, local fields, phonons or spin–orbit coupling", "program": "dft", "known_error": "In our tests on 54 crystals with direct gaps over 1.2 eV, it missed the refractive index measured below the gap by 3% on average, while Abbe numbers were about a quarter too high, and absorption near the edge was often only half the measured."}, "notes": ["The onsets rest on HSE06's gap, which is too narrow in such halides, and leave out excitons, which lower a real edge and so take back part of that error. In our tests on five, that gap lay from 1.5 eV under the measured edge of absorption to 0.3 above it.", "The remaining notes are on the crystal's structure and ground state.", "The gap of a halide in r²SCAN is typically 25 to 35% too narrow, by our tests."], "values": {"refractive_index_at_long_wavelengths": 1.39, "electronic_permittivity": 1.93, "refractive_index_at_589_nm": 1.39, "refractive_index_at_589_nm_by_polarisation": {"across c": 1.4, "along c": 1.39}, "birefringence_at_long_wavelengths": 0.012, "birefringence_at_589_nm": 0.013, "abbe_number": 93, "onset_of_direct_absorption_at_1_per_μm_eV": 8.44, "onset_above_band_gap_eV": 0.48, "onset_of_direct_absorption_at_10_per_μm_eV": 9.05, "direct_absorption_at_589_nm_per_μm": 0, "efficiency_of_an_ideal_solar_cell_0.5_μm_thick_by_direct_absorption_percent": 0.0}, "structure": {"cell": {"a": 5.936, "c": 6.143}, "sites": [["Cs", "1a", 0, 0, 0], ["Sr", "1d", "1/3", "2/3", 0.5], ["Ga", "1f", "2/3", "1/3", 0.5], ["F", "6l", 0.4112, 0.0622, 0.6769]], "relaxed_in": "r²SCAN", "starting_structure": "a calculated one from the Alexandria database"}, "ground_state": {"method": "r²SCAN", "program": "dft", "energy_above_hull_meV_per_atom": 67, "magnetic_order": "none"}, "notes_on_the_results": {"notes": ["Every transition is moved up by 1.29 eV, which makes the least direct gap 7.96 eV, as in HSE06. That is also its band gap.", "The transition across r²SCAN's least direct gap, at Γ, is weak: its Kane energy 2|p|²/m is 0.14 eV, as a mean over polarisations (0.00 across c and 0.42 along c). The first transition at that point whose mean Kane energy is 1 eV or more lies 0.47 eV higher.", "Direct absorption that is under 1 per μm, but can still matter in a thick piece, begins at the least direct gap of 7.96 eV.", "Some polarisation reaches 1 per μm at 8.42 eV, and at 8.52 eV all of them do, a spread of 0.11 eV. By axis, it is first reached at 8.52 eV across c and 8.42 eV along c.", "Up to 15 eV, the mean ε₂, smoothed by 0.1 eV, has peaks of 1.2 at 10.8 eV, 1.8 at 12.6 eV, 1.6 at 13.3 eV and 1.7 at 14.3 eV."]}, "run_times": {"this_property": ["HSE06 single point with band energies (9 atoms, 48 k-points, bands at 2 k-points): 16 s on 16 vCPUs (Intel Xeon).", "r²SCAN single point with independent-particle optics (9 atoms, 5×5×5 k-mesh, 84 bands, k·p interpolation between the k-points): 46 s on 4 vCPUs (Intel Xeon).", "r²SCAN single point with independent-particle optics (9 atoms, 5×5×5 k-mesh, 1 k-point for the optics, 31 empty bands): 19 s on 4 vCPUs (Intel Xeon).", "Together these used 8.6 vCPU-minutes."]}}